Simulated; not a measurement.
{"formula": "La2Mg3Ag9", "space_group": "C222", "property": "Bader charges", "method": {"name": "r²SCAN, with Bader's analysis of the density", "program": "our DFT code", "known_error": "In our tests on over 100 crystals, our DFT code's and VASP's mean charges of an element differed by 0.01 e in the median, and by about 0.3 e at most, in perchlorates, where our DFT code's match a calculation with all the electrons."}, "notes": ["Sites are numbered by element in the order of the structure's list, and are given only where an element's atoms differ by 0.05 e or more.", "A Bader charge is not an oxidation state: in a salt it's usually smaller, and in an alloy it also counts how the atoms share the space.", "Our own script averages the atoms' charges, and gives any maximum of the density on a bond between two like atoms of a non-metal or metalloid to those atoms.", "Electrons between the atoms, as in an electride, count as an atom's unless the density has a maximum there."], "values": {"mean_charges_e": {"La": 1.54, "Mg": 1.49, "Ag": -0.84}, "charges_of_unlike_sites_e": {"Mg1": 1.47, "Mg2": 1.48, "Mg3": 1.53, "Ag1": -0.47, "Ag2": -1.09, "Ag3": -0.67, "Ag4": -0.89}, "mean_basin_volumes_Å3": {"La": 22.7, "Mg": 6.9, "Ag": 24.7}}, "structure": {"cell": {"a": 5.555, "b": 10.172, "c": 10.193}, "sites": [["La", "4k", 0.25, 0.25, 0.7469], ["Mg", "2a", 0, 0, 0], ["Mg", "2b", 0, 0.5, 0], ["Mg", "2c", 0.5, 0, 0.5], ["Ag", "2d", 0, 0, 0.5], ["Ag", "4k", 0.25, 0.25, 0.0548], ["Ag", "4k", 0.25, 0.25, 0.4417], ["Ag", "8l", 0.2498, 0.4436, 0.2486]], "relaxed_in": "r²SCAN", "starting_structure": "a calculated one from the Materials Project"}, "ground_state": {"method": "r²SCAN", "program": "our DFT code", "energy_above_hull_meV_per_atom": 0, "magnetic_order": "none"}, "run_times": {"this_property": ["Our DFT code, r²SCAN single point with Bader charges (14 atoms, 320 k-points): 29 s on 16 vCPUs (Intel Xeon)."]}}